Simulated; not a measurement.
{"formula": "ScMgZrAg", "space_group": "P4mm", "property": "Bader charges", "method": {"name": "r²SCAN, with Bader's analysis of the density", "program": "our DFT code", "known_error": "In our tests on over 100 crystals, our DFT code's and VASP's mean charges of an element differed by 0.01 e in the median, and by about 0.3 e at most, in perchlorates, where our DFT code's match a calculation with all the electrons."}, "notes": ["A Bader charge is not an oxidation state: in a salt it's usually smaller, and in an alloy it also counts how the atoms share the space.", "Our own script averages the atoms' charges, and gives any maximum of the density on a bond between two like atoms of a non-metal or metalloid to those atoms.", "Electrons between the atoms, as in an electride, count as an atom's unless the density has a maximum there."], "values": {"mean_charges_e": {"Sc": 1.25, "Mg": 1.11, "Zr": -0.89, "Ag": -1.47}, "mean_basin_volumes_Å3": {"Sc": 13.4, "Mg": 10.1, "Zr": 31.9, "Ag": 29.4}}, "structure": {"cell": {"a": 3.164, "c": 8.468}, "sites": [["Sc", "1a", 0, 0, 0], ["Mg", "1a", 0, 0, 0.455], ["Zr", "1b", 0.5, 0.5, 0.7369], ["Ag", "1b", 0.5, 0.5, 0.2377]], "relaxed_in": "r²SCAN", "starting_structure": "a calculated one from the Alexandria database"}, "ground_state": {"method": "r²SCAN", "program": "our DFT code", "energy_above_hull_meV_per_atom": 39, "magnetic_order": "none"}, "run_times": {"this_property": ["Our DFT code, r²SCAN single point with Bader charges (4 atoms, 2,420 k-points): 24 s on 4 vCPUs (AMD EPYC)."]}}